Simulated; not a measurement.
{"formula": "Sc2HfGe2", "space_group": "P4/mbm", "property": "plasma frequency and Fermi velocity", "method": {"name": "r²SCAN", "program": "The DFT code and BoltzTraP2 26.3.1", "known_error": "In our tests on 28 metals, its plasma frequencies missed the measured ones by 13% in the median and were mostly too high, most of all in the magnets Fe and FeSn, at 1.7 and 2.6 times the measured."}, "notes": ["BoltzTraP2 interpolated the bands from 1700 irreducible k-points. The sums over the Fermi surface are at 300 K, without spin–orbit coupling. The plasma frequency is Drude's, unscreened. All electrons are taken to have one mean free path λ, which isn't calculated. Correlations that make electrons heavier are left out."], "structure": {"cell": {"a": 7.135, "c": 3.868}, "sites": [["Sc", "4g", 0.1681, 0.6681, 0], ["Hf", "2b", 0, 0, 0.5], ["Ge", "4h", 0.3641, 0.8641, 0.5]], "relaxed_in": "r²SCAN", "starting_structure": "a calculated one from the Alexandria database"}, "values": {"plasma_frequency_eV": 2.79, "rms_fermi_velocity_1e5_m_per_s": 2.67, "resistivity_times_mean_free_path_1e-16_ohm_m2": 18.1, "lowest_plasma_frequency_eV": 2.43, "highest_plasma_frequency_eV": 2.95, "resistivity_times_mean_free_path_along_best_axis_1e-16_ohm_m2": 16.9, "resistivity_times_mean_free_path_along_worst_axis_1e-16_ohm_m2": 21.1}, "ground_state": {"method": "r²SCAN", "program": "dft", "energy_above_hull_meV_per_atom": 96, "magnetic_order": "none"}, "notes_on_the_results": {"notes": ["The plasma frequency is 2.95 eV in the ab plane and 2.43 along c, with a root mean square of 2.79. On their own k-mesh, these sums have 0.82 states per eV and atom at the Fermi level.", "The resistivity times λ is 16.9 × 10⁻¹⁶ Ω m² in the ab plane and 21.1 along c, with a harmonic mean of 18.1."]}, "run_times": {"this_property": ["r²SCAN single point with band energies (10 atoms, 216 k-points, bands at 54 k-points): 43 s on 4 vCPUs (Intel Xeon).", "r²SCAN single point with band energies, 8 runs (10 atoms, 216 k-points): from 8 s (bands at 120 k-points) to 39 s (bands at 1,700 k-points) on 16 vCPUs (AMD EPYC), summing to 2.7 min.", "BoltzTraP2, band interpolation and Boltzmann transport, 5 runs (10 atoms, 8 bands): from 3 s (54 irreducible k-points) to 23 s (1,700 irreducible k-points) on 4 vCPUs (AMD EPYC), summing to 40 s.", "Together these used 49 vCPU-minutes."]}}